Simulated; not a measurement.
{"formula": "La3Mn4Sn4", "space_group": "Immm", "property": "surface energy and work function", "of": {"face": "(0 0 1)", "termination": "half a plane of LaSn2, with La at 1.94 Å beneath it as cut"}, "method": {"name": "r²SCAN on a slab", "program": "dft", "known_error": "In our r²SCAN tests on four faces of Fe and Ni, work functions were 0.25 to 1.0 eV too low, and Fe's mean surface energy matched measurement; other magnets' are untested."}, "notes": ["The slab was started in the crystal's magnetic order, and no other was tried at the face.", "The surface stress is rough: in our test on one face of a metal, it went from 0.8 to 1.9 N/m with the mesh and the thickness.", "The moments are sizes, for each element's outermost atoms, however deep those lie. Each is within a sphere whose radius is about 0.4 of its atom's shortest bond, so a change in that bond at the face changes the value by that alone.", "The cut leaves half of one plane on each side, and a face that ends in a whole plane can have very different values.", "The slab is bare and stoichiometric. A learned potential (PET-OMat) chose its cut and starting positions, from which r²SCAN relaxed it. A reconstruction may have been missed, and no other thickness was tried.", "The values leave out spin–orbit coupling.", "The remaining notes are on the crystal's structure and ground state.", "r²SCAN can give a metal moments that are too large, or that the real one lacks, and can choose the wrong order.", "r²SCAN's large moments on Mn made several metals' volumes over 5% too large in our tests."], "structure": {"cell": {"a": 4.711, "b": 7.553, "c": 15.347}, "sites": [["La", "2a", 0, 0, 0], ["La", "4j", 0.5, 0, 0.3733], ["Mn", "8l", 0, 0.3156, 0.3273], ["Sn", "4h", 0, 0.1954, 0.5], ["Sn", "4i", 0, 0, 0.2177]], "relaxed_in": "r²SCAN", "starting_structure": "a calculated one from the Open Quantum Materials Database", "slab": {"atoms": 44, "thickness_A": 15.3, "surface_cell": {"a": 4.71, "b": 15.11, "gamma": 90.0}}}, "values": {"surface_energy_J_per_m2": 1.15, "work_function_eV": 3.9, "tensile_surface_stress_averaged_over_directions_N_per_m": 0.9, "outer_atoms_move_out_from_slab_middle_A": {"La": 0.01, "Sn": -0.14}, "moment_within_spheres_of_topmost_atoms_μB": {"Mn": 4.12}, "their_moment_within_spheres_in_the_crystal_μB": {"Mn": 4.05}}, "ground_state": {"method": "r²SCAN", "program": "dft", "energy_above_hull_meV_per_atom": 0, "magnetic_order": "antiferromagnetic"}, "notes_on_the_results": {"notes": ["The cut breaks 14.1 La–Sn (3.34 to 3.39 Å), 11.2 La–Mn (3.81 Å), 5.6 Mn–Sn (2.80 Å), 2.8 La–La (3.89 Å) and 2.8 Sn–Sn (2.95 Å) bonds per nm², for the two new faces together.", "Another cut of this face gives 1.13 J/m², as the mean of its two sides.", "Another cut of this face gives 1.1 J/m², as the mean of its two sides."]}, "run_times": {"this_property": ["The learned potential PET-OMat, first guess at the structure, which DFT may not use (11 atoms): 9 s on 4 vCPUs (Intel Xeon).", "The learned potential PET-OMat, screening and relaxations of candidate slabs, 3 runs (at most 96 atoms): from 33 s (1 face) to 3.4 min (13 faces) on 16 vCPUs, summing to 5.0 min.", "r²SCAN relaxation in a fixed cell, 5 runs (spin-polarised, cell with vacuum): from 1.8 min (22 atoms, 64 k-points, 5 steps) to 5.9 min (55 atoms, 15 k-points, 5 steps) on 16 vCPUs, summing to 20 min.", "r²SCAN single point, 10 runs (spin-polarised): from 1.9 min (11 atoms, 840 k-points) to 8.4 min (55 atoms, 32 k-points, cell with vacuum) on 16 vCPUs, summing to 51 min.", "Together these used 20 vCPU-hours.", "These runs were for 5 cuts of its faces together."]}}